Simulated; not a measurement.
{"formula": "GaNbF6", "space_group": "R-3", "property": "Seebeck coefficient against doping and temperature", "of": {"carriers": "holes"}, "method": {"name": "Boltzmann equation at a constant relaxation time, on r²SCAN's bands with spin–orbit coupling", "program": "The DFT code and BoltzTraP2 26.3.1", "known_error": "In our only tests with gaps over 1 eV in r²SCAN, on three oxides and TiCoSb, whose gaps reach 2.2 eV, it fell short of all 14 measured coefficients, typically by a third."}, "notes": ["BoltzTraP2 interpolated the bands from 142 k-points that symmetry leaves distinct, and misses further points near the edges by about 1 meV.", "Each mass is that of one parabolic band with as many holes and the same conductivity or Seebeck coefficient.", "The values without an axis are for grains of all orientations side by side.", "While one sign of carrier conducts, the coefficient depends on how the relaxation time changes with energy, and not on its length. The second set of values has scattering in proportion to the density of states, which in doped crystals missed measurements by more, nearly always falling short, and sometimes had the wrong sign.", "Doping only moves the Fermi level in the static crystal's bands, which is crude at 10²¹ per cm³. Phonon drag and polarons are left out, and whether the crystal can be so doped or so heated isn't calculated.", "The remaining notes are on the crystal's structure and ground state.", "The gap of a halide in r²SCAN is typically 25 to 35% too narrow, by our tests."], "caution": "Some of these results are doubtful; see the notes after them.", "values": {"net_doping_per_cm3": [1e+18, 1e+19, 1e+20, 1e+21], "seebeck_coefficient_microvolt_per_K": {"300 K": [665, 467, 274, 112], "600 K": [756, 557, 360, 171], "900 K": [790, 591, 393, 195]}, "seebeck_coefficient_with_scattering_by_density_of_states_microvolt_per_K": {"300 K": [590, 392, 202, 51], "600 K": [690, 492, 296, 115], "900 K": [744, 545, 348, 157]}, "seebeck_coefficient_by_axis_microvolt_per_K": {"a": {"300 K": [666, 468, 275, 113], "600 K": [757, 558, 361, 172], "900 K": [790, 592, 394, 196]}, "c": {"300 K": [664, 466, 273, 111], "600 K": [755, 556, 359, 170], "900 K": [789, 590, 392, 194]}}, "conductivity_over_relaxation_time_1e18_per_ohm_m_s": {"300 K": [0.017, 0.17, 1.6, 14], "600 K": [0.012, 0.12, 1.2, 11], "900 K": [0.0093, 0.093, 0.92, 8.4]}, "conductivity_over_relaxation_time_by_axis_1e18_per_ohm_m_s": {"a": {"300 K": [0.013, 0.13, 1.3, 11], "600 K": [0.0096, 0.095, 0.94, 8.4], "900 K": [0.0073, 0.073, 0.72, 6.6]}, "c": {"300 K": [0.024, 0.24, 2.4, 20], "600 K": [0.018, 0.18, 1.7, 15], "900 K": [0.013, 0.13, 1.3, 12]}}, "fermi_level_below_the_valence_band_top_eV": {"300 K": [-0.13, -0.07, -0.01, 0.08], "600 K": [-0.34, -0.22, -0.09, 0.04], "900 K": [-0.56, -0.38, -0.2, -0.01]}, "conductivity_mass_in_electron_masses": {"300 K": [1.7, 1.7, 1.7, 2.0], "600 K": [2.3, 2.3, 2.3, 2.6], "900 K": [3.0, 3.0, 3.1, 3.4]}, "seebeck_mass_in_electron_masses": {"300 K": [3.8, 3.8, 3.8, 4.1], "600 K": [3.8, 3.8, 3.8, 3.7], "900 K": [3.3, 3.3, 3.3, 3.1]}, "highest_power_factor_over_relaxation_time_1e10_W_per_m_K2_s": {"300 K": 18, "600 K": 31, "900 K": 32}, "doping_at_that_power_factor_per_cm3": {"300 K": 6e+20, "600 K": 9e+20, "900 K": 1e+21}, "seebeck_coefficient_at_that_power_factor_microvolt_per_K": {"300 K": 142, "600 K": 180, "900 K": 195}, "gap_of_these_bands_eV": 3.47}, "structure": {"cell": {"a": 5.301, "c": 17.338}, "sites": [["Ga", "3a", 0, 0, 0], ["Nb", "3b", 0, 0, 0.5], ["F", "18f", -0.0034, 0.2902, 0.5643]], "relaxed_in": "r²SCAN", "starting_structure": "a calculated one, made by putting other elements into a structure from the Materials Project or the Crystallography Open Database and relaxing it with the learned potential PET-OMat"}, "ground_state": {"method": "r²SCAN", "program": "dft", "energy_above_hull_meV_per_atom": 74, "magnetic_order": "none"}, "notes_on_the_results": {"notes": ["The bands have a gap of 3.47 eV, against a gap of 3.49 eV without spin–orbit coupling.", "Within 0.3 eV of their top, the valence bands have maxima at the zone-boundary point k = (0.5, 0, 0.5) (3 valleys) and at the zone-boundary point k = (0, 0, 1.5) (one valley, 0.02 eV lower). Here k is in the reciprocal axes of the conventional cell. Valleys with a barrier of under 15 meV between them count as one.", "The highest power factor is sought among the dopings of 10¹⁷ to 10²¹ per cm³ that give the coefficient the carriers' own sign, and leave the Fermi level within 0.5 eV of the gap. At 900 K it is still rising at one of those limits."]}, "run_times": {"this_property": ["r²SCAN+SOC single point with band energies, 2 runs (8 atoms, 81 k-points): 9 s (bands at 56 k-points) and 13 s (bands at 110 k-points) on 16 vCPUs (AMD EPYC).", "BoltzTraP2, band interpolation and Boltzmann transport (8 atoms, 4 bands, 142 irreducible k-points): 4 s on 4 vCPUs (Intel Xeon).", "BoltzTraP2, band interpolation and search for valleys (8 atoms, 4 bands, 142 irreducible k-points): 2 s on 4 vCPUs (Intel Xeon).", "Together these used 6.3 vCPU-minutes."]}}